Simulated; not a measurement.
{"formula": "HfZrSi", "space_group": "Ima2", "property": "relaxed structure and formation energy", "method": {"name": "r²SCAN", "program": "dft", "known_error": "On alloys and other crystals with few anions or none in our tests, it missed measured formation enthalpies by 0.05 eV per atom and volumes by 1.5% on average. Its competing phases and elements may have used any of our builds. Put on one zero, their energies agreed within 0.13 meV per atom in nine of ten, but about one magnetic run in fifty ended in another state."}, "notes": ["A learned potential took the relaxation's first steps, and DFT finished it. No distortion of lower symmetry was looked for, except any that an order of spins or orbitals brings, so the crystal may be unstable against one.", "The values with spin–orbit coupling rest on a further run, with no atom moved. All the others leave it out.", "The hull is built from a list of measured and predicted phases of these elements, in the same method. Most of those were relaxed by a learned potential and then loosely by DFT, which in a few left the potential's cell as it was.", "In our tests the cohesive energies of 22 transition metals missed by 0.4 eV per atom on average, and a compound carries its elements' errors in proportion.", "The states at the Fermi level are averaged over about 0.1 eV.", "The formation energy is relative to hcp Hf, ω-Zr (lower in r²SCAN than its usual form) and diamond Si."], "structure": {"cell": {"a": 5.23, "b": 6.597, "c": 6.597}, "sites": [["Hf", "4b", 0.25, 0.1571, 0], ["Zr", "4b", 0.25, 0.6572, 0.1857], ["Si", "4a", 0, 0, 0.342]], "relaxed_in": "r²SCAN", "before_relaxation": {"source": "a calculated one from the Open Quantum Materials Database", "space_group": "Ima2", "cell": {"a": 5.242, "b": 6.607, "c": 6.606}, "sites": [["Hf", "4b", 0.25, 0.1574, 0], ["Zr", "4b", 0.25, 0.6577, 0.1849], ["Si", "4a", 0, 0, 0.3418]]}}, "values": {"formation_energy_eV_per_atom": -0.804, "energy_above_hull_meV_per_atom": 4, "cohesive_energy_eV_per_atom": 6.38, "band_gap_eV": 0.0, "states_at_fermi_level_per_eV_per_atom": 0.42, "unenhanced_sommerfeld_coefficient_mJ_per_K2_per_mol_of_atoms": 0.99, "density_g_per_cm3": 8.69, "volume_Å3_per_atom": 18.97, "magnetic_order": "none", "formation_energy_with_spin_orbit_eV_per_atom": -0.805, "band_gap_with_spin_orbit_eV": 0.0, "states_at_fermi_level_with_spin_orbit_per_eV_per_atom": 0.42, "dimensions_of_bonding": 3, "is_polar": true, "nearest_neighbours_Å": {"Si–Si": 2.62, "Hf–Si": 2.81, "Zr–Si": 2.81}, "neighbours": {"Hf": "4 Si at 2.81 Å, 7 Zr at 2.93 to 3.52 Å and 4 Hf (2 at 3.34 and 2 at 3.52 Å)", "Zr": "4 Si (2 at 2.81 and 2 at 2.82 Å), 7 Hf at 2.93 to 3.52 Å and 4 Zr (2 at 3.34 and 2 at 3.52 Å)", "Si": "2 Si at 2.62 Å, 4 Hf at 2.81 Å and 4 Zr (2 at 2.81 and 2 at 2.82 Å)"}, "lowest_mixture_of_other_formulas": [{"formula": "Hf2Si", "space_group": "I4/mcm", "share_of_atoms": 0.5, "formation_energy_eV_per_atom": -0.789, "structure_is_from": "the Materials Project"}, {"formula": "Zr2Si", "space_group": "I4/mcm", "share_of_atoms": 0.5, "formation_energy_eV_per_atom": -0.827, "structure_is_from": "the Materials Project"}], "energy_above_that_mixture_meV_per_atom": 4}, "notes_on_the_results": {"notes": ["Another structure of this formula, one from Alexandria in space group Fmmm, lies 1 meV per atom below the crystal, which counts as a tie, and has nearly the same volume.", "No lower state came from starting with parallel or opposed spins."]}, "run_times": {"relaxation_and_ground_state": ["The learned potential PET-MAD, first guess at the structure, which DFT may not use (6 atoms): 12 s on 4 vCPUs (AMD EPYC).", "r²SCAN single point, 10 runs: from 8 s (6 atoms, 96 k-points, spin-polarised) to 62 s (12 atoms, 160 k-points, spin-polarised, light settings) on 4 vCPUs, summing to 5.2 min.", "r²SCAN single point, 2 runs (12 atoms, 180 k-points, spin-polarised, light settings): 24 to 34 s each on 16 vCPUs (Intel Xeon).", "r²SCAN relaxation (6 atoms, 320 k-points, 5 steps): 30 s on 4 vCPUs (Intel Xeon).", "r²SCAN relaxation (6 atoms, 768 k-points, 4 steps): 8 s on 16 vCPUs (AMD EPYC).", "r²SCAN single point with band energies (6 atoms, 360 k-points, bands at 317 k-points): 20 s on 16 vCPUs (Intel Xeon).", "r²SCAN single point with density of states (6 atoms, 192 k-points, 1,536-point k-mesh for the density of states): 34 s on 4 vCPUs (Intel Xeon).", "r²SCAN+SOC single point with density of states (6 atoms, 192 k-points, 1,536-point k-mesh for the density of states): 50 s on 16 vCPUs (Intel Xeon).", "Together these used 62 vCPU-minutes."]}}